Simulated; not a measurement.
{"formula": "FeZn3", "space_group": "Pm-3m", "property": "magnetic moments under pressure", "method": {"name": "r²SCAN, from cells of slightly less and more volume with the shape and atoms relaxed, at 0 K", "program": "dft", "known_error": "In our tests of r²SCAN on three strongly magnetic metals, the net moment's fall with pressure was within 12% of the measured one in two of them, but three times too small in YFe₂, and in 29 crystals whose d ln m/d ln V was 1 or more, another meta-GGA found no magnetic order in half, and typically differed by a factor of two in the rest."}, "notes": ["The remaining notes are on the crystal's structure and ground state.", "r²SCAN puts the magnetic metals Cr, Fe and Co too low in energy beside many of their compounds, so one that has been made can seem unstable, most of all where that element is among its competing phases.", "r²SCAN can give a metal moments that are too large, or that the real one lacks, and can choose the wrong order."], "caution": "The crystal's structure or ground state is in some doubt; see the notes after the results.", "structure": {"cell": {"a": 3.734}, "sites": [["Fe", "1a", 0, 0, 0], ["Zn", "3c", 0, 0.5, 0.5]], "relaxed_in": "r²SCAN", "starting_structure": "a calculated one from the Open Quantum Materials Database"}, "values": {"log_moment_slope_with_log_volume": 1.03, "hydrostatic_bulk_modulus_GPa": 119}, "ground_state": {"method": "r²SCAN", "program": "dft", "energy_above_hull_meV_per_atom": 2, "magnetic_order": "ferromagnetic"}, "notes_on_the_results": {"notes": ["With 2% less and more volume (steps of 0.02 in ln V), and the shape and atoms relaxed, in the same magnetic order, the pressure changes by +2.49 and −2.29 GPa, which is a bulk modulus of 119 GPa.", "The integral of the spin density's size, which is 0.75 μB per atom, changes by −2.18% when squeezed and by +1.94% when stretched, so d ln m/d ln V is 1.03. The net moment changes by −0.040 and +0.032 μB per formula unit.", "The remaining notes are on the crystal's structure and ground state.", "Learned potentials relaxed some other structures of this formula and put them higher, and DFT didn't calculate them, so one may still be lower."]}, "run_times": {"this_property": ["r²SCAN relaxation in a fixed cell, 3 runs (4 atoms, 4,394 k-points, spin-polarised, 1 step): 8 to 12 s each on 16 vCPUs (AMD EPYC), summing to 28 s."]}}